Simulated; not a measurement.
{"material": "amorphous Zn₇₉In₁₃Sn₈ oxide", "nominal_atomic_percent": {"In": 6.06, "O": 53.38, "Sn": 3.73, "Zn": 36.83}, "how_its_cells_were_made": "The learned potential PET-MAD-S 1.6 cooled 6 melts of about 100 atoms (starting temperature 2200 to 2600 K) at 48 to 170 K/ps, with its pressure corrected to DFT's, to 45% of their starting temperature, and then to 300 K in a few ps. VASP, in r²SCAN+rVV10 without spin, then relaxed each glass's atoms and volume at 0 K. Springs kept the hot anions from pairing. So fast a quench leaves more disorder than a real glass has, and the composition may really crystallise or unmix.", "cells": 6, "density": {"method": "The volume that VASP's r²SCAN+rVV10 gave after the learned potential's quench.", "known_error": "It was 4% from the measured density (root mean square) in 45 oxide glasses and dense films.", "g_per_cm3": 5.92}, "thermal_conductivity": {"method": "Calculated by the harmonic theory of Allen and Feldman, in r²SCAN+rVV10 without spin, by our plane-wave PAW DFT code. That relaxed each cell's atoms again at its volume, to 0.003 eV/Å, and found its force constants by perturbation theory, at 500 eV and Γ. They were interpolated to 4×4×4 wavevectors, with the long-ranged forces of the Born charges. A mode's diffusivity sums its couplings to the others by the heat flux, and we gave that sum's delta function a Gaussian's standard deviation of 0.91 to 0.95 meV, which is four spacings of the lower half of the modes. The modes have Bose–Einstein statistics, and the structure is frozen at every temperature. Anharmonicity, the long free paths of sound waves, any electrons' heat and a film's interfaces are left out.", "known_error": "It usually reads low, and it failed its check on films. For about 55 bulk oxide glasses at room temperature, it gave a median 0.8 of the measured value, and 0.65 to 1.1 for eight in ten. About a quarter of those were measured as diffusivities, which we multiplied by our own heat capacities. For 19 oxide and nitride films the median was 0.8 too, but that range was 0.5 to 1.6, and it predicted the changes between one laboratory's films no better than assuming none. In–Zn and In–Ga–Zn oxides read 0.45 to 0.75, and no oxide of Hf or Zr could be checked. Other temperatures are nearly unchecked, and the cold values can be much lower still, as Si₃N₄'s was at 100 K.", "numerical_tests": "In tests on three to fourteen oxide cells each, other k-points, a higher cutoff or HSE06 moved the value at 300 K by under 2%. Twice the atoms moved Al₂O₃'s by 2%, and SiO₂'s by −1 ± 8%. VASP's force constants, with our own sum, agreed within 3% in two cells.", "cautions": ["Some of these results are doubtful; see the notes after them."], "at_300_k_w_per_m_k": 0.802, "its_standard_error_over_the_cells": 0.01, "by_cell_at_300_k_w_per_m_k": {"1": 0.791, "2": 0.787, "3": 0.781, "4": 0.773, "5": 0.841, "6": 0.842}, "thermal_diffusivity_at_300_k_mm2_per_s": 0.297, "by_temperature_w_per_m_k": {"100 K": 0.477, "150 K": 0.612, "200 K": 0.701, "250 K": 0.762, "300 K": 0.802, "400 K": 0.851, "500 K": 0.877, "600 K": 0.892}, "notes_on_the_results": {"cautions": ["In cells 4 and 5, the Bragg reflections are near or over our limit for a glass, so there may be some crystalline order."]}}, "minimum_thermal_conductivity": {"method": "Cahill and Pohl's formula, for comparison, with the speeds of sound from Voigt's averages of VASP's r²SCAN+rVV10 elastic constants. For those a learned potential proposed how the ions follow a strain.", "known_error": "For about 75 oxides and nitrides, the value at 300 K was a median 1.0 times the measured one, and 0.7 to 1.6 for eight in ten. Such cells' Young's moduli average about a fifth under the measured ones, so the speeds are probably a tenth low.", "longitudinal_and_transverse_speeds_km_per_s": [5.23, 2.51], "at_300_k_w_per_m_k": 0.95, "at_high_temperature_w_per_m_k": 1.1}, "thermodynamics": {"method": "Our harmonic sums over the same r²SCAN+rVV10 modes of our DFT code, at constant volume.", "known_error": "They weren't checked against measurements. They leave out anharmonicity, expansion, the glass transition and the configurational entropy.", "heat_capacity_j_per_g_k": {"100 K": 0.215, "150 K": 0.306, "200 K": 0.373, "250 K": 0.422, "300 K": 0.456, "400 K": 0.497, "500 K": 0.52, "600 K": 0.533}, "vibrational_entropy_at_300_k_j_per_k_and_mole_of_atoms": 23.1, "zero_point_energy_mev_per_atom": 58.4}, "vibrations": {"method": "Our sums over the same harmonic r²SCAN+rVV10 modes and Allen–Feldman diffusivities of our DFT code, with the cells pooled. A participation ratio is 1 where all atoms share a mode's energy equally.", "known_error": "They weren't checked against measurements. In four cells of various glasses, VASP's wavenumbers agreed within about 5 cm⁻¹ (root mean square). So small a cell describes the lowest band poorly, and overstates a localised mode's participation ratio.", "columns": ["per cent of the modes", "their mean diffusivity in mm²/s", "per cent of the conductivity at 300 K", "their mean participation ratio at Γ", "per cent of the infrared intensity at Γ, by the Born charges of every cell"], "by_wavenumber_per_cm": {"0 to 50": [1.7, 0.895, 6.4, 0.18, 0.1], "50 to 100": [11.1, 0.423, 19.4, 0.31, 1.2], "100 to 150": [14.3, 0.376, 21.9, 0.35, 1.8], "150 to 200": [9.6, 0.37, 14.1, 0.37, 2.8], "200 to 250": [8.8, 0.284, 9.5, 0.38, 4.8], "250 to 300": [6.6, 0.169, 4.1, 0.32, 7.4], "300 to 350": [6.1, 0.168, 3.5, 0.23, 16.0], "350 to 400": [6.2, 0.193, 3.8, 0.23, 18.5], "400 to 450": [6.9, 0.22, 4.6, 0.25, 18.7], "450 to 500": [7.1, 0.228, 4.4, 0.27, 11.5], "500 to 550": [6.9, 0.216, 3.8, 0.25, 7.5], "550 to 600": [6.6, 0.192, 2.9, 0.21, 4.5], "600 to 650": [5.3, 0.125, 1.4, 0.14, 3.1], "650 to 700": [2.1, 0.062, 0.2, 0.06, 1.4], "700 to 750": [0.7, 0.013, 0.0, 0.03, 0.5], "750 to 800": [0.1, 0.014, 0.0, 0.01, 0.1]}}, "dielectric_response": {"method": "Perturbation theory in r²SCAN+rVV10 by our DFT code, on a shifted 2×2×2 mesh, with the ions' part from the harmonic modes at Γ. One soft mode can dominate that part in a cell, so these are medians over every cell.", "known_error": "These weren't themselves checked against measurements. In 356 oxide cells both constants were a median 2% above those of a method in VASP, whose static constant erred by about 25% against measured oxides. That one was 1.6 to 1.8 times too high for five of nine films with much La or Zr, and only 0.4 to 0.6 of the four highest measured constants, those of Nb₂O₅, SrTa₂O₆, LaLuO₃ and a bismuth borate.", "electronic_dielectric_constant": 4.38, "static_dielectric_constant": 12.9, "mean_born_charges_e": {"In": 3.17, "O": -2.08, "Sn": 3.91, "Zn": 2.11}}, "notes_on_the_results": {"remarks": ["2 of the 6 melts showed Bragg peaks at first, and ended amorphous only when cooled again, faster."]}, "run_times": ["r²SCAN+rVV10 relaxation, perturbation theory with a field and Allen–Feldman sums in our DFT code, 6 runs (98 to 101 atoms): 600 to 672 s each on 16 vCPUs (AMD EPYC)."]}